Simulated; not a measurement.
{"formula": "CaO2", "space_group": "Pna2_1", "property": "relaxed structure and formation energy", "method": {"name": "r²SCAN", "program": "dft", "known_error": "On oxides and halides in our tests, it missed measured formation enthalpies by 0.07 eV per atom and volumes by 1% on average. Its competing phases and elements may have used any of our builds. Put on one zero, their energies agreed within 0.13 meV per atom in nine of ten, but about one magnetic run in fifty ended in another state."}, "notes": ["A learned potential took the relaxation's first steps, and DFT finished it. No distortion of lower symmetry was looked for, except any that an order of spins or orbitals brings, so the crystal may be unstable against one.", "The hull is built from a list of measured and predicted phases of these elements, in the same method. Most of those were relaxed by a learned potential and then loosely by DFT, which in a few left the potential's cell as it was.", "A label such as O1 counts that element's sites, in the structure's order.", "The formation energy is relative to fcc Ca and O₂ molecules.", "The gap in r²SCAN is typically 20 to 30% too narrow, by our tests."], "structure": {"cell": {"a": 7.035, "b": 3.581, "c": 5.908}, "sites": [["Ca", "4a", 0.1264, 0.1534, 0], ["O", "4a", 0.081, 0.3492, 0.3933], ["O", "4a", 0.1653, 0.1592, 0.5946]], "relaxed_in": "r²SCAN", "before_relaxation": {"source": "a calculated one from the Open Quantum Materials Database", "space_group": "Pna2_1", "cell": {"a": 7, "b": 3.555, "c": 5.887}, "sites": [["Ca", "4a", 0.1244, 0.1557, 0], ["O", "4a", 0.083, 0.3499, 0.3912], ["O", "4a", 0.1675, 0.1599, 0.5962]]}}, "values": {"formation_energy_eV_per_atom": -2.158, "energy_above_hull_meV_per_atom": 0, "cohesive_energy_eV_per_atom": 4.75, "band_gap_eV": 4.21, "gap_is_direct": false, "least_direct_gap_eV": 4.22, "density_g_per_cm3": 3.22, "volume_Å3_per_atom": 12.4, "magnetic_order": "none", "dimensions_of_bonding": 3, "is_polar": true, "nearest_neighbours_Å": {"O–O": 1.49, "Ca–O": 2.36}, "neighbours": {"Ca": "8 O at 2.36 to 2.45 Å [2 more O at 3.25 to 3.29 Å]", "O1": "1 O at 1.49 Å and 4 Ca at 2.39 to 2.45 Å", "O2": "1 O at 1.49 Å and 4 Ca (1 at 2.36, 2 at 2.40 and 1 at 2.41 Å)"}, "shortest_distances_of_other_pairs_Å": {"Ca–Ca": 3.58}, "lowest_mixture_of_other_formulas": [{"formula": "CaO", "space_group": "Fm-3m", "share_of_atoms": 0.667, "formation_energy_eV_per_atom": -3.219, "structure_is_from": "the Materials Project"}, {"formula": "O2", "space_group": "C2/m", "share_of_atoms": 0.333, "formation_energy_eV_per_atom": -0.028, "structure_is_from": "the Materials Project"}], "energy_above_that_mixture_meV_per_atom": -2}, "measured": ["Measured on CaO2 (I4/mmm): density 3.23 g/cm³.", "Measured on CaO2 (I4/mmm): formation enthalpy -659.4 kJ/mol (298 K).", "Measured on CaO2 (tetragonal, I4/mmm): formation enthalpy -659 kJ/mol.", "Measured on CaO2 (CaC2 type, I4/mmm): formation enthalpy -157.5 kcal/mol, or -2.277 eV/atom (298 K)."], "notes_on_the_results": {"notes": ["Through its 8 O, Ca shares edges with 10 Ca, and corners with 4 Ca.", "Another structure of this formula, one from OQMD in space group C2/c, lies 3 meV per atom below the crystal, which counts as a tie, and has nearly the same volume.", "No moments survive from a start with parallel spins.", "The band gap is indirect, from a point near k = (0.5, 0.42, 0.4) to a point near k = (0.5, 0.29, 0.37). At their nearest, the two edges' k-points lie 0.23 Å⁻¹ apart. The least direct gap lies at a point near k = (0.5, 0.37, 0.4). Here k is in the reciprocal axes of the conventional cell."]}, "run_times": {"relaxation_and_ground_state": ["The learned potential PET-MAD, first guess at the structure, which DFT may not use (12 atoms): 11 s on 4 vCPUs (Intel Xeon).", "r²SCAN single point, 2 runs (12 atoms): 12 s (60 k-points, spin-polarised) and 19 s (270 k-points) on 4 vCPUs (AMD EPYC).", "r²SCAN relaxation (12 atoms, 60 k-points, 5 steps): 11 s on 4 vCPUs (AMD EPYC).", "r²SCAN single point with band energies, 3 runs (12 atoms, 60 k-points): from 10 s (bands at 10 k-points) to 16 s (bands at 89 k-points) on 4 vCPUs (AMD EPYC), summing to 39 s.", "Together these used 6.1 vCPU-minutes."]}}